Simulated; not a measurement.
{"formula": "RuAuAl2", "space_group": "P4/mmm", "property": "orbital make-up of the electronic states", "method": {"name": "r²SCAN, with Löwdin's projections of the states", "program": "our DFT code", "known_error": "In our tests on 61 crystals, our DFT code and VASP agreed within 0.05 eV on a centre and 1 point on a share nine times in ten, but another choice of orbitals often changes a share by 10 to 60% of itself, and typically moves a centre by 0.1 eV, or by 0.3 for an early metal's d and 0.7 for a metal's p."}, "notes": ["Our DFT code projects the states on free atoms' orbitals, made orthogonal by Löwdin's method, and our own script averages over energy, so counts and shares are approximate.", "A shell's centre is the mean energy of the middle 80% of its filled states, over all its element's atoms, and its marks are the means around their 10% and 90% points. Its count includes its share of the bonds, so a formally empty shell has one too.", "Energies are from the Fermi level, and states are counted down to −12 eV, or −17 for Al 3p. A shell may have gaps between its marks, so its centre is a mean and needn't be a level. Weight in a distant band can pull a mark far out, and the centre too.", "Densities of states are of both spins, and are converged to about 5%, except beside narrow peaks and in dips. Those at the Fermi level are averaged over about 0.1 eV, so beside a steep edge they take in its tail.", "The rest of the states lies in shells that aren't named, such as most elements' outer s, or in no orbital, as between the atoms. Most metals' empty p shells aren't projected on, so their neighbours' counts and shares take in part of that weight.", "These states are calculated without spin–orbit coupling, which would split Au 5d."], "structure": {"cell": {"a": 3.134, "c": 5.857}, "sites": [["Ru", "1a", 0, 0, 0], ["Au", "1b", 0, 0, 0.5], ["Al", "2h", 0.5, 0.5, 0.2295]], "relaxed_in": "r²SCAN", "starting_structure": "a calculated one from the Alexandria database"}, "values": {"filled_shells": {"Ru 4d": {"electrons_per_atom": 7.7, "centre_eV": -3.01, "lower_mark_eV": -5.8, "upper_mark_eV": -1.5}, "Au 5d": {"electrons_per_atom": 9.6, "centre_eV": -6.24, "lower_mark_eV": -7.9, "upper_mark_eV": -4.0}, "Al 3p": {"electrons_per_atom": 2.2, "centre_eV": -4.93, "lower_mark_eV": -8.9, "upper_mark_eV": -1.4}}, "states_at_the_fermi_level_per_eV_per_atom": 0.26, "mean_states_per_eV_per_atom_in_ranges_from_the_fermi_level": {"−1.5 to 0 eV": 0.24, "−0.3 to 0 eV": 0.21, "0 to 0.3 eV": 0.34, "0 to 1.5 eV": 0.39}, "shares_at_the_fermi_level_percent": {"Ru 4d": 40, "Al 3p": 32, "Au 5d": 9, "the rest": 19}, "states_at_the_fermi_level_per_eV_per_atom_of_its_element": {"Ru 4d": 0.42, "Au 5d": 0.09, "Al 3p": 0.17}}, "ground_state": {"method": "r²SCAN", "program": "our DFT code", "energy_above_hull_meV_per_atom": 14, "magnetic_order": "none"}, "notes_on_the_results": {"notes": ["Within 1.5 eV of the Fermi level the density of states, per eV and atom and averaged over about 0.1 eV, is highest (0.54) at +0.85 eV. It stays above half of that from +0.03 to +1.43 eV. Within 1.5 eV of the Fermi level it is lowest (0.18) at −0.55 eV."]}, "run_times": {"this_property": ["Our DFT code, r²SCAN single point with density of states (4 atoms, 726 k-points, 4,851-point k-mesh for the density of states): 11 s on 4 vCPUs (AMD EPYC)."]}}